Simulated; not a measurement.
{"formula": "Ba2SrYS4", "space_group": "P2/m", "property": "orbital make-up of the electronic states", "method": {"name": "r²SCAN+rVV10, with Löwdin's projections of the states", "program": "our DFT code", "known_error": "In our tests on 61 crystals, our DFT code and VASP agreed within 0.05 eV on a centre and 1 point on a share nine times in ten, but another choice of orbitals often changes a share by 10 to 60% of itself, and typically moves a centre by 0.1 eV, or by 0.3 for an early metal's d and 0.7 for a metal's p."}, "notes": ["Our DFT code projects the states on free atoms' orbitals, made orthogonal by Löwdin's method, and our own script averages over energy, so counts and shares are approximate.", "A shell's centre is the mean energy of the middle 80% of its filled states, over all its element's atoms, and its marks are the means around their 10% and 90% points. Its count includes its share of the bonds, so a formally empty shell has one too.", "Energies are from the Fermi level, and states are counted down to −17 eV. A shell may have gaps between its marks, so its centre is a mean and needn't be a level. Weight in a distant band can pull a mark far out, and the centre too.", "Densities of states are of both spins, and are converged to about 5%, except beside narrow peaks and in dips. Those at the Fermi level are averaged over about 0.1 eV, so beside a steep edge they take in its tail.", "The rest of the states lies in shells that aren't named, such as most elements' outer s, or in no orbital, as between the atoms. Most metals' empty p shells aren't projected on, so their neighbours' counts and shares take in part of that weight.", "The empty d shells of Ba and Sr are projected on for the shares, and not for the counts.", "The d shells of Ba, Sr and Y are wide enough to take in part of the neighbours' states, so their weight in the filled states and at the Fermi level can be too high.", "These states are calculated without spin–orbit coupling, which would split Ba 5p."], "values": {"filled_shells": {"Ba 5p": {"electrons_per_atom": 6.0, "centre_eV": -14.37, "lower_mark_eV": -15.2, "upper_mark_eV": -13.1}, "Y 4d": {"electrons_per_atom": 1.9, "centre_eV": null, "lower_mark_eV": null, "upper_mark_eV": -0.3}, "S 3p": {"electrons_per_atom": 5.2, "centre_eV": -4.18, "lower_mark_eV": -5.1, "upper_mark_eV": -3.5}}, "states_at_the_fermi_level_per_eV_per_atom": 0.23, "mean_states_per_eV_per_atom_in_ranges_from_the_fermi_level": {"−1.5 to 0 eV": 0.083, "−0.3 to 0 eV": 0.22, "0 to 0.3 eV": 0.31, "0 to 1.5 eV": 0.46}, "shares_at_the_fermi_level_percent": {"Ba 5d": 48, "Y 4d": 30, "Sr 4d": 10, "S 3p": 7, "the rest": 5}, "states_at_the_fermi_level_per_eV_per_atom_of_its_element": {"Ba 5d": 0.45, "Sr 4d": 0.2, "Y 4d": 0.56, "S 3p": 0.031}}, "structure": {"cell": {"a": 7.348, "b": 4.215, "c": 7.504, "beta": 108.81}, "sites": [["Ba", "1a", 0, 0, 0], ["Ba", "1e", 0.5, 0.5, 0], ["Sr", "1f", 0, 0.5, 0.5], ["Y", "1g", 0.5, 0, 0.5], ["S", "2m", 0.256, 0, 0.7224], ["S", "2n", 0.2736, 0.5, 0.2837]], "relaxed_in": "r²SCAN+rVV10", "starting_structure": "a calculated one from the Alexandria database"}, "ground_state": {"method": "r²SCAN+rVV10", "program": "our DFT code", "energy_above_hull_meV_per_atom": 29, "magnetic_order": "none"}, "notes_on_the_results": {"notes": ["Part of Y 4d lies far down, among the s bands, which pull its lower mark down to −12.4 eV, and can pull its centre too, which comes out at −4.53 eV, so neither is given as a value.", "Within 1.5 eV of the Fermi level the density of states, per eV and atom and averaged over about 0.1 eV, is highest (0.73) at +1.45 eV. Unaveraged, it is under 0.002, as in a gap or a very light band, from about −2.99 to −0.89 eV."]}, "run_times": {"this_property": ["Our DFT code, r²SCAN+rVV10 single point with density of states, 2 runs (8 atoms, 225 k-points, 1,600-point k-mesh for the density of states): 31 to 34 s each on 16 vCPUs (AMD EPYC).", "Of these, the runs added for the analysis of the shells (methods run: r²SCAN+rVV10) used 9.1 vCPU-minutes.", "Of these, the runs added for the analysis of the Fermi level (methods run: r²SCAN+rVV10) used 8.3 vCPU-minutes.", "A calculation may also rest on runs that weren't added for it."]}}